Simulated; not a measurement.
{"formula": "InNbO4", "space_group": "P2/c", "property": "vacancy", "of": {"defect": "O vacancy", "site": ["O", "4g", 0.2851, 0.3974, 0.0615], "charge": 0}, "method": {"name": "r²SCAN supercell, relaxed in a fixed cell", "program": "dft", "known_error": "In 25 pure metals the vacancy's energy was 0.3 eV from the measured one on average and up to 1.1 eV off, and O's in twelve oxides 0.8 eV and up to 1.9; no alloy or metallic compound was checked, and of magnetic compounds only two oxides, whose O vacancies were 0.3 and 0.9 eV too high."}, "notes": ["It is in a supercell of 96 atoms that repeats every 11.3 Å.", "In the compound the chemical potential of O is at most its element's, and wherever it is lower, the vacancy costs less by as much.", "Only the neutral defect was calculated, though in a crystal with a gap a charged one may cost less.", "An element's sites are numbered in the order in which the structure lists them.", "The remaining notes are on the crystal's structure and ground state.", "In a wide-gap oxide of Ti, V, Nb, Ta, Mo or W, the gap in r²SCAN is typically 0 to 15% below the measured edge of absorption, by our tests."], "values": {"formation_energy_with_its_atom_put_in_its_element_eV": 4.73, "the_same_with_no_atom_moved_eV": 5.56, "element_as": "O₂ molecules", "change_of_net_moment_muB": 0.0}, "structure": {"cell": {"a": 4.859, "b": 5.797, "c": 5.153, "beta": 91.02}, "sites": [["In", "2e", 0, 0.1812, 0.25], ["Nb", "2f", 0.5, 0.6783, 0.25], ["O", "4g", 0.2404, 0.1188, 0.5985], ["O", "4g", 0.2851, 0.3974, 0.0615]], "relaxed_in": "r²SCAN", "starting_structure": "a measured one from the Crystallography Open Database"}, "ground_state": {"method": "r²SCAN", "program": "dft", "energy_above_hull_meV_per_atom": 0, "magnetic_order": "none"}, "notes_on_the_results": {"notes": ["Of the sites that DFT relaxed, the cheapest is O2.", "Relaxing moves the nearest atoms: 2 Nb by 0.12 Å outwards on average; 1 In by 0.62 Å inwards. The distances that shorten by 0.4 Å or more, to under 3.6 Å, are 1 In–Nb from 3.77 to 3.27 Å and 1 In–O from 3.80 to 3.39 Å.", "The crystal's gap in r²SCAN is 3.77 eV, and the vacancy leaves 2.0 electrons in it, about 1.5 eV above the valence band.", "A learned potential (PET-OMat) gave DFT its first guesses. It also pushed the atoms around this vacancy to look for other minima, and the lowest that it reached in that way led DFT to the same energy as another starting structure. From the undistorted crystal, DFT reached the same energy. Also relaxed: O1, 0.45 eV higher (its largest move is In's 0.61 Å and its highest filled level lies about 1.7 eV above the valence band)."]}, "run_times": {"this_property": ["The learned potential PET-OMat, relaxations of a supercell with a vacancy (95 atoms, 2 defect positions): 1.7 min on 16 vCPUs (AMD EPYC).", "r²SCAN relaxation in a fixed cell, 6 runs (4 k-points): from 1.8 min (95 atoms, 6 steps) to 6.3 min (95 atoms, 12 steps) on 16 vCPUs, summing to 23 min.", "r²SCAN single point, 13 runs (95 atoms): from 31 s (4 k-points) to 4.2 min (4 k-points, spin-polarised) on 16 vCPUs, summing to 22 min.", "r²SCAN single point, 2 runs (12 atoms): 4 s (32 k-points) and 5 s (128 k-points) on 4 vCPUs.", "Together these used 12 vCPU-hours.", "Its runs, timed or not, include those on the perfect crystal, but not any shared ones behind its element's energy."]}}